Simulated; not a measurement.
{"property": "capture of carriers at a defect's level", "host": "α-quartz SiO₂", "formula": "SiO2", "space_group": "P3_221", "defect": "Mg on a site of Si next to an interstitial H", "symbol": "Mg_Si–H_i", "level": "(0/-1)", "series": ["Capture at the levels of Mg_Si–H_i in α-quartz SiO₂", "Capture at the (0/-1) level of Mg_Si in α-quartz SiO₂, alone and with a neighbouring defect", "Capture at the (0/-1) level of H_i in α-quartz SiO₂, alone and with a neighbouring defect"], "method": "Every value is calculated by DFT, and not measured, in our plane-wave PAW DFT code. Each is under its method's name: the screened hybrid HSE06; DD-r²SCAN, which is r²SCAN with a share of 1/ε∞ = 0.417 of unscreened exact exchange; the middle-range hybrid HISS; or plain r²SCAN, whose gap is too narrow. The cell has 144 sites, on r²SCAN's lattice, with one mean-value k-point and smooth cutoffs centred on 510 eV (HSE06 and HISS) and 540 eV (DD-r²SCAN and r²SCAN). Each charge's start came from a search of many sites, shapes and spins in r²SCAN and HSE06, on an earlier build. HSE06 relaxed those starts. To find two states that a downhill path joins, one charge's structure is then given the other charge and relaxed. Each method relaxed both states at those spins, and followed each along the line through the minima, with closed shells kept unpolarised. Lower electronic states were searched for at both minima's structures, and not at the other points. The points take a looser SCF tolerance than the default, which moved a test's energy by under 0.2 meV. Where the carrier leaves its orbital on the defect, the difference of the two curves is extended as a straight line. Levels have Kumagai and Oba's correction (Phys. Rev. B 89, 195205), and count from that method's own band edges. The ions beyond the cell are added, as a second vibration that a point charge displaces, to the relaxation energies, Huang–Rhys factors, light, barriers and cross-sections. Cross-sections follow Alkauskas, Yan and Van de Walle (Phys. Rev. B 90, 075202), on each method's anharmonic curves. All take HSE06's electron–phonon coupling with the bands within 26 meV of the edge, uncorrected for the cell's charge, and a point charge's Sommerfeld factor at HSE06's harmonic mean mass. That analysis is by our own code. There is no spin–orbit coupling, dispersion term, vibrational entropy or narrowing of the gap by vibrations.", "lab_check": {"result": "This kind missed most of the marks that were set before it was compared with measurements. Only its levels passed. The figures are HSE06's, mostly for Si, Ge and GaN, and no gate oxide or silicon nitride was checked.", "levels": "Passed in HSE06 and DD-r²SCAN, and missed in the other two. 55 of 57 were found, and missed by 0.13 eV on average (10% of the gap), and by up to 0.67. DD-r²SCAN's missed by 0.13, HISS's by 0.18 and r²SCAN's by 0.28. Differences within a host missed by 0.14 eV, which is 90% of their mean size, though those over 0.2 eV had the right sign in 93% of pairs. The only three in oxides (Ga₂O₃ and ZnO) were all about 0.4 eV too shallow (34 to 71% of their depth). HSE06's gaps of GaN and AlN are 8% too narrow, and the other hybrids' 5 to 16% too wide. Oxides' gaps may be further off.", "relaxation_energies": "Missed. 20 were too large by 0.17 eV on average (53% of the measured mean), as an offset and not a factor, and the other hybrids' were larger still. In GaN about 0.07 eV of that comes from how the measured ones are defined. Changes within a host were good to 28%, and those over 0.1 eV had the right sign in 96% of pairs. Ten phonon energies were 37% too low, largely as they leave out the ions beyond the cell.", "light": "Missed. All 16 energies were too low, by 0.45 eV on average (17%; DD-r²SCAN's missed by 12% and HISS's by 11%) and by up to 1.3 in ZnO, though changes over 0.2 eV within a host all had the right sign. Ten widths in GaN were within 11% on average, but their order was unreliable.", "cross_sections": "Missed badly. 30 of 44 got a value. The 16 that release under three times their relaxation energy were off by a median factor of 10, and by up to 10⁵. The other 14 were off by a median factor of about 6,000, and by up to 10¹⁰ or more, nearly all too low, as were all 7 at attractive centres.", "barriers": "Missed. The cross-sections' own had a value for only 11, which missed by 0.02 eV on average, or as much as their size. Of the 16 classical barriers on the curves, 8 were under 0.1 eV, and the rest were 0.12 to 2.3 eV. So a high barrier or a small cross-section here doesn't show that the real capture is slow."}, "known_error": "A random sample, of 69 levels of 25 defects, was repeated in HSE06 in a cell about twice as large, at one k-point. In gaps over 2 eV the levels moved by 0.3% of the gap on average, the relaxation energies by 1.5% of their mean and the barriers by 5% of theirs. In narrower gaps those were 1.3%, 7% and 27%, the last mostly in a few cases. Cross-sections typically moved under twofold, but at worst by over 10⁵ (in Ge). By the later, fuller set of those repeats, about one in nine distances between the minima, and one in seven Huang–Rhys factors, moved by 10% or more. Searching 26 crossings in all coordinates changed their barriers by about 20% of their mean, and lowered 5 by over 0.1 eV. In a small cell, VASP's HSE06 repeated 172 sums of the two relaxation energies to 0.3% of their mean in the wider gaps, and to 0.5% in the narrower. In one more it ended in another electronic state, and was 55% higher. A barrier that rests on an extended curve is rough. Searching 61 defects again, with three times the random moves, found a lower state at 7 of their 183 stable charges (4%).", "definitions": "Q is the mass-weighted distance along the straight line from the higher charge's minimum (x = 0) to the lower's (x = 1). A charge's relaxation energy is its energy at the other's structure above its own minimum. Its phonon energy is from the cell's curvature along Q about that minimum, and its Huang–Rhys factor counts the phonons in its relaxation. A barrier on the curves is the least classical energy at which the two states meet, with the carrier at its band's edge. Tunnelling or a crossing off the line can make a real activation energy far lower, and a repulsive centre's field adds to it. Marcus's is (released − λ)²/4λ, for the mean relaxation energy λ, where the two are within twofold. A capture is inverted if it releases more than the final charge's relaxation energy. Light's energies are vertical ones, between the level and that band's edge. They're given where they lie in the gap and both charges keep the carrier on the defect, and don't show that it glows. A width is at half height, for a Gaussian. It takes one vibration along the line for all those in the cell, and so is narrower than they would give wherever soft and stiff ones both take part. A cross-section is for direct capture by many phonons alone, into one final structure, and is the coefficient over √(3kT/m), with the density-of-states mass. It leaves out capture through excited or hydrogen-like states, other vibrations, Auger capture and light, so a real one can be far larger. The carrier is taken to be in its band, though many oxides trap holes by themselves. A host's atom between the sites, with an empty site beside it, has sometimes just swung aside by about 1 Å, with its bonds whole. A small v is a vacancy.", "notes_with_values_in_HSE06_unless_they_name_another_method": ["Some of these results are doubtful; see the notes after them."], "band_gap_eV": {"HSE06": 7.82, "DD-r²SCAN": 10.58, "HISS": 8.97, "r²SCAN": 6.61}, "level_above_valence_band_eV": {"HSE06": 1.94, "DD-r²SCAN": 3.68, "HISS": 2.52, "r²SCAN": 1.29}, "distance_between_the_minima_u½Å": {"HSE06": 4.62, "DD-r²SCAN": 3.79, "HISS": 4.27, "r²SCAN": 3.27}, "longest_move_of_an_atom_Å": {"HSE06": 0.64, "DD-r²SCAN": 0.6, "HISS": 0.65, "r²SCAN": 0.57}, "part_of_each_relaxation_energy_from_ions_beyond_the_cell_eV": 0.33, "states": [{"charge": 0, "net_spin_μB": 1, "structure_in_HSE06": "One Mg lies 0.33 Å from a 4-fold site of Si, with 4 O at 1.80 to 1.99 Å. One H lies between the sites, with 1 O at 0.97 Å. Those two atoms are 2.50 Å apart.", "relaxation_energy_eV": {"HSE06": 1.02, "DD-r²SCAN": 1.66, "HISS": 1.39, "r²SCAN": 0.71}, "phonon_energy_meV": {"HSE06": 24, "DD-r²SCAN": 32, "HISS": 30, "r²SCAN": 23}, "Huang_Rhys_factor": {"HSE06": 32.0, "DD-r²SCAN": 44.0, "HISS": 38.0, "r²SCAN": 19.0}}, {"charge": -1, "net_spin_μB": 0, "structure_in_HSE06": "One Mg lies 0.39 Å from a 4-fold site of Si, with 4 O at 1.84 to 2.08 Å and 1 H at 2.24 Å. One H lies between the sites, with 1 O at 0.98 Å. Those two atoms are 2.24 Å apart.", "relaxation_energy_eV": {"HSE06": 1.54, "DD-r²SCAN": 1.88, "HISS": 1.88, "r²SCAN": 0.98}, "phonon_energy_meV": {"HSE06": 24, "DD-r²SCAN": 34, "HISS": 31, "r²SCAN": 26}, "Huang_Rhys_factor": {"HSE06": 54.0, "DD-r²SCAN": 48.0, "HISS": 53.0, "r²SCAN": 28.0}}], "electron_capture": {"reaction": "Mg_Si–H_i(0) + e⁻ → Mg_Si–H_i(-1)", "centre": "neutral", "energy_released_eV": {"HSE06": 5.89, "DD-r²SCAN": 6.9, "HISS": 6.46, "r²SCAN": 5.31}, "barrier_on_the_curves_eV": {"HSE06": "over 2.5", "DD-r²SCAN": "over 2.5", "HISS": "over 2.5", "r²SCAN": "over 2.5"}, "Marcus's_barrier_eV": {"HSE06": "over 2.5", "DD-r²SCAN": "over 2.5", "HISS": "over 2.5", "r²SCAN": "over 2.5"}, "emitted_light_eV": {"HSE06": 4.34, "DD-r²SCAN": 5.02, "HISS": 4.57, "r²SCAN": 4.33}, "its_width_at_0_K_eV": {"HSE06": 0.62, "DD-r²SCAN": 0.67, "HISS": 0.65, "r²SCAN": 0.56}, "absorbed_light_that_frees_the_carrier_eV": {"HSE06": 6.91, "DD-r²SCAN": 8.56, "HISS": 7.85, "r²SCAN": 6.02}, "doubts_on_the_cross_section": "In HSE06 the capture releases over three times its relaxation energy, where one vibration gives far too little, and other routes usually take over. The coupling along the line is very weak, as it is where symmetry forbids it, so other vibrations, or a band just past the edge, may carry the capture.", "direct_multiphonon_cross_section_at_300_K_cm²": {"HSE06": "under 1e-24", "DD-r²SCAN": "under 1e-24", "HISS": "under 1e-24", "r²SCAN": "under 1e-24"}, "in_HSE06": {"coupling_eV_per_u½Å": 0.0028, "coupling_taken_at": "Mg_Si–H_i(-1)", "Sommerfeld_factor_at_300_K": 1.0}}, "hole_capture": {"reaction": "Mg_Si–H_i(-1) + h⁺ → Mg_Si–H_i(0)", "centre": "attractive", "energy_released_eV": {"HSE06": 1.94, "DD-r²SCAN": 3.68, "HISS": 2.52, "r²SCAN": 1.29}, "barrier_rests_on_an_extended_curve_in": "DD-r²SCAN, HISS and r²SCAN", "barrier_on_the_curves_eV": {"HSE06": "not found, as the level stops moving", "HISS": "0.2 to 0.3, by where the extension begins"}, "Marcus's_barrier_eV": {"HSE06": 0.08, "DD-r²SCAN": 0.52, "HISS": 0.12, "r²SCAN": 0.06}, "emitted_light_eV": {"HSE06": 0.91, "DD-r²SCAN": 2.02, "HISS": 1.13, "r²SCAN": 0.59}, "its_width_at_0_K_eV": {"HSE06": 0.5, "DD-r²SCAN": 0.62}, "absorbed_light_that_frees_the_carrier_eV": {"HSE06": 3.48, "DD-r²SCAN": 5.56, "HISS": 4.4, "r²SCAN": 2.28}, "doubts_on_the_cross_section": "An attractive centre often captures much faster through its hydrogen-like states. A value over 1.0e-14 cm² passes what s-wave scattering allows at 300 K, so it only shows that the capture is very fast.", "direct_multiphonon_cross_section_at_300_K_cm²": {"DD-r²SCAN": 1.9e-19, "r²SCAN": 6.7e-14}, "in_HSE06": {"coupling_eV_per_u½Å": 0.017, "coupling_taken_at": "Mg_Si–H_i(0)", "Sommerfeld_factor_at_300_K": 63.0}}, "agreement_between_methods": {"the_level_lies": {"in the gap's lower half": "HSE06, DD-r²SCAN, HISS and r²SCAN"}, "the_lower_barrier_on_the_curves_is": {"the hole's": "DD-r²SCAN and r²SCAN"}, "the_electron's_capture_is": {"inverted": "HSE06, DD-r²SCAN, HISS and r²SCAN"}, "the_hole's_capture_is": {"inverted": "HSE06, DD-r²SCAN, HISS and r²SCAN"}, "range_of_λ_among_the_hybrids_as_percent_of_its_mean": 31}, "atoms_in_HSE06": {"orbital_that_takes_the_carrier": "By Löwdin's projections at x = 0.5 and one k-point, which can make like atoms differ, it has 41% on O3 (mostly p) and 40% on O4 (mostly p), and 1% on the half of the atoms that is furthest from the defect.", "bonds_and_near_distances_that_change_most_Å_from_0_to_-1": ["O3–O4 2.59 → 3.19", "O1–Mg1 1.988 → 2.080", "Si1–O3 1.610 → 1.551", "Si2–O4 1.611 → 1.560", "O2–Mg1 1.801 → 1.839", "Si2–O6 1.607 → 1.637", "Si2–O5 1.604 → 1.634"], "columns": "atom | place at x = 0, in Å from the defect's middle | move to x = 1, in Å | moments at x = 0 and 1, in μB | Bader charges likewise", "nearest_atoms": ["Mg1 | -1.14 0.05 0.50 | -0.11 -0.24 0.18 | 0.01 0.00 | 1.76 1.75", "H1 | 1.14 -0.05 -0.50 | -0.26 0.12 0.57 | 0.00 0.00 | 0.65 0.65", "O1 | 0.36 0.47 -0.73 | -0.09 -0.04 0.14 | 0.00 0.00 | -1.50 -1.50", "O2 | -2.04 1.50 1.10 | -0.08 -0.12 0.04 | 0.00 0.00 | -1.66 -1.66", "O3 | -1.93 -1.56 0.01 | -0.31 0.05 -0.12 | 0.40 0.00 | -1.32 -1.66", "O4 | -0.02 -0.96 1.64 | 0.22 0.25 0.13 | 0.49 0.00 | -1.24 -1.65", "Si1 | -1.90 -2.60 -1.22 | -0.12 0.07 -0.05 | 0.02 0.00 | 3.33 3.33", "Si2 | 0.53 -2.28 2.39 | 0.09 0.18 -0.03 | 0.02 0.00 | 3.34 3.33", "O5 | 0.58 -3.43 1.28 | 0.04 0.15 -0.04 | 0.01 0.00 | -1.67 -1.68", "O6 | -0.44 -2.73 3.60 | 0.06 0.10 -0.04 | 0.00 0.00 | -1.67 -1.68"]}, "curves_in_HSE06": {"columns": "x | Q in u½Å | the cell's energy in eV above its own minimum, of Mg_Si–H_i(0) | of Mg_Si–H_i(-1). Brackets mark a point that the curve leaves out, as one charge's electrons are changing their state there or before it, and a dash one that wasn't obtained.", "points": ["-1.08 | -4.97 | 2.615 | 7.332", "-0.82 | -3.79 | 1.418 | 5.150", "-0.57 | -2.63 | 0.629 | 3.498", "-0.34 | -1.56 | 0.201 | 2.350", "0.00 | 0.00 | 0.000 | 1.210", "0.17 | 0.77 | 0.036 | 0.829", "0.33 | 1.54 | 0.128 | 0.536", "0.50 | 2.31 | 0.255 | 0.310", "0.67 | 3.08 | 0.396 | 0.144", "0.83 | 3.85 | 0.538 | 0.038", "1.00 | 4.62 | 0.690 | 0.000", "1.32 | 6.12 | 1.080 | 0.165", "1.61 | 7.45 | (1.619) | 0.608", "1.93 | 8.89 | – | 1.378", "2.29 | 10.55 | – | 2.559"]}, "host_crystal": {"primitive_cell_Å": ["4.9192 0.0000 0.0000", "-2.4596 4.2602 0.0000", "0.0000 0.0000 5.4160"], "supercell_matrix": [[-2, 1, 0], [-2, -3, 0], [2, 1, 2]], "nearest_image_Å": 13, "means_over_directions_in_r²SCAN": {"optical_permittivity": 2.4, "static_permittivity": 4.5, "mean_longitudinal_optical_phonon_meV": 124}, "masses_of_one_band_and_valley_in_HSE06": {"electron": {"density_of_states": 0.49, "harmonic_mean": 0.49}, "hole": {"density_of_states": 4.2, "harmonic_mean": 3.0}}}, "notes_on_the_results": {"notes_with_values_in_HSE06_unless_they_name_another_method": ["In HSE06 the level stops moving along the line before it reaches the valence band. An excited state, which an extended curve may follow, or other motions could still take it there, so this doesn't show that holes are captured slowly.", "In HSE06 the carrier moves to other atoms on the way to the valence band, and the curves follow it. Its first orbital might still reach the band.", "In HSE06 and HISS an atom moves by over 0.6 Å, so one straight vibration describes the change only roughly.", "In HISS the carrier changes its orbital on the defect between the minima. The curves keep to one orbital, so barriers beyond that change are less sure.", "A level that involves a strongly relaxed state can depend on the cell. "]}, "run_times": ["HSE06 relaxation and search for lower electronic states in our DFT code, 3 runs (145 atoms): 20 to 34 s each on one H200.", "HSE06 in our DFT code: both charges' relaxations, the points of both curves, and the searches for lower electronic states (145 atoms): 138 s on one H200.", "HSE06 relaxation of the perfect supercell, and band edges in the primitive cell, in our DFT code (144 atoms): 15 s on one H200.", "HSE06 electron–phonon couplings with the band edges in our DFT code (145 atoms): 118 s on one H200.", "DD-r²SCAN in our DFT code: both charges' relaxations, the points of both curves, and the searches for lower electronic states (145 atoms): 284 s on one H200.", "DD-r²SCAN relaxation of the perfect supercell, and band edges in the primitive cell, in our DFT code (144 atoms): 14 s on one H200.", "HISS in our DFT code: both charges' relaxations, the points of both curves, and the searches for lower electronic states (145 atoms): 261 s on one H200.", "HISS relaxation of the perfect supercell, and band edges in the primitive cell, in our DFT code (144 atoms): 24 s on one H200.", "r²SCAN in our DFT code: both charges' relaxations, the points of both curves, and the searches for lower electronic states (145 atoms): 313 s on 32 vCPUs (AMD EPYC).", "r²SCAN relaxation of the perfect supercell, and band edges in the primitive cell, in our DFT code (144 atoms): 10 s on 32 vCPUs (AMD EPYC)."]}